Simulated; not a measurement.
{"formula": "SbAsO3", "space_group": "P2_1/c", "property": "point defect", "of": {"defect": "As on Sb's site"}, "method": {"name": "DD-RSH-CAM supercell at one k-point, with the atoms held where r²SCAN+rVV10 left them after a search in PBEsol, and corrected for its size", "program": "VASP 6.6.1, with our DFT code for the band gap and the permittivities, and pydefect 0.10.1 for the correction", "known_error": "This sort of defect wasn't checked systematically, but donors' levels deeper than 0.1 eV were 0.4 eV from measured ones on average, and anion vacancies' 0.2 eV."}, "notes": ["Charges from +2 to −2 were calculated, in a supercell of 80 atoms whose images lie 10.2 Å apart. There, at one mean-value k-point, away from Γ, VASP relaxed 16 defect structures with PBEsol, and then, with r²SCAN+rVV10, the best at each charge that the defect held. A relaxation stops, often at its first step in the second functional, once it is predicted to gain under 4 meV more in the first or 8 meV in the second, and that gain is counted. One that runs out of steps may have up to 50 meV left. The size correction (after Kumagai and Oba) uses a static permittivity of 7.3 to 11.3 by axis.", "An electron that might trap itself beside it wasn't sought. Only the nearest neighbours are listed, so longer bonds may be left out.", "In our tests on nine oxides of Zn, Cd or main-group metals, DD-RSH-CAM's gap was always wider than the measured one, by 0.7 eV on average. So this gap may be too wide, and levels may lie nearer one edge or both than is given.", "The remaining notes are on the crystal's structure and ground state.", "The gap in r²SCAN+rVV10 is typically 20 to 30% too narrow, by our tests."], "caution": "Some of these results are doubtful; see the notes after them.", "structure": {"cell": {"a": 4.553, "b": 13, "c": 6.735, "beta": 127.26}, "sites": [["Sb", "4e", 0.1846, 0.1444, 0.1772], ["As", "4e", 0.2801, 0.094, 0.7442], ["O", "4e", 0.0162, 0.5935, 0.6658], ["O", "4e", 0.1369, 0.2102, 0.5687], ["O", "4e", 0.3452, 0.6396, 0.4526]], "relaxed_in": "r²SCAN+rVV10", "starting_structure": "a measured one from the Crystallography Open Database"}, "values": {"host_band_gap_eV": 5.39, "stable_charges": null, "transition_levels": [{"charges": "+1/0", "above_valence_band_eV": null, "below_conduction_band_eV": null}, {"charges": "0/-2", "above_valence_band_eV": null, "below_conduction_band_eV": null}]}, "ground_state": {"method": "r²SCAN+rVV10", "program": "our DFT code", "energy_above_hull_meV_per_atom": 0, "magnetic_order": "none"}, "notes_on_the_results": {"notes": ["VASP then ran DD-RSH-CAM on five of the defect's structures and on the perfect cell, with the atoms held. Those are the states that were stable in r²SCAN or might become so, and the hybrid hasn't tested any other charge. The valence-band top is the perfect cell's highest level, moved by r²SCAN's step from its k-point to the true top, and the gap of 5.4 eV is DD-RSH-CAM's by our DFT code. These values leave out spin–orbit coupling, which narrows the ground state's gap by 0.03 eV. DD-RSH-CAM's share of exact exchange falls from 100% at short range to 23% at long range, which is the inverse of the crystal's electronic permittivity, and is half way between at 0.4 Å.", "The study in r²SCAN has these doubts. At a charge of −2, but for the move of the conduction-band bottom to HSE06's, electrons are bound hardly more deeply than in the perfect crystal, if at all, and may lie on the host. So that charge isn't counted. A separate search, for the crystal's doping limits, found this defect lower, with a formation energy at the valence-band top of −1.02 eV at a charge of +2. So which charges are stable isn't settled, nor is any level or energy that this undercuts. A hole traps itself beside it by 0.48 eV, and in the perfect crystal by 0.41 eV, so the defect hardly binds it, and the energy and levels at a charge of +1 aren't counted. Whether a charge more negative than 0 is stable isn't known, since that turns on an energy that this method can't give. The hybrid ran only on its structures, so a level beside a charge of +2, +1, 0 and −2 isn't settled here either.", "As the Fermi level rises through the gap, the defect's charge seems to go from +1 to 0, then −2. (+1/0) isn't settled, and came out 0.75 eV above the valence-band top and 4.63 eV below the conduction-band bottom. (0/−2) isn't settled, and came out 4.75 eV above the valence-band top and 0.63 eV below the conduction-band bottom. It takes more than one electron at once (negative U), and there the charge −1 lies 0.71 eV higher.", "Counting from the valence-band top, the study from r²SCAN+rVV10's energies, in HSE06's gap of 4.5 eV, has (+1/0) at 0.49 eV; (0/−2) at 3.90 eV. That puts (+1/0) 4.01 eV and (0/−2) 0.60 eV below HSE06's conduction-band bottom. That study's energy at a charge of +1 isn't plain r²SCAN's, whose self-interaction tends to spread a carrier. The trapped hole's energy is taken from its orbital, as calculated in the same structure without that carrier. Not all of that study's levels are settled.", "At a charge of 0, it has 3 O at 1.82 Å, where Sb had 3 O at 2.00 Å. At a charge of +1, with one unpaired electron and 79% of the atoms' spin on one As and three O, it has 3 O at 1.81 Å, where Sb had 3 O at 2.00 Å, and lies 0.3 Å off the site. At a charge of −2, it has 2 O at 1.86 Å, where Sb had 3 O at 2.00 Å (of which 1 O is now 3.29 Å away), and lies 1.0 Å off the site, and 2 O atoms have moved 0.7 to 0.9 Å off their sites.", "At a charge of 0, DD-RSH-CAM leaves a force of 1.5 eV/Å, net of any in the perfect cell, on an atom, so that state might gain up to some tenths of an eV by relaxing. With self-interaction taken out, the study in r²SCAN traps a hole 0.49 eV from the valence-band top, at a charge of +1. Methods can differ by half an eV or more on such a carrier, even on one structure."]}, "run_times": {"this_property": ["Our DFT code, r²SCAN DFPT permittivity and Born charges with their ground state (20 atoms, 30 k-points, further k-points of its own for the field's response): 19 s on 16 vCPUs (AMD EPYC).", "Our DFT code, RPA@r²SCAN dielectric matrix at one q-point with its ground state (20 atoms, 4 k-points, 1,324 empty bands, 150 eV screening cutoff): 49 s on 16 vCPUs (AMD EPYC).", "Our DFT code, DD-RSH-CAM single point (20 atoms, 16 k-points): 73 s on 16 vCPUs (AMD EPYC).", "Our DFT code, DD-RSH-CAM's screened stand-in single point with band energies (20 atoms, 16 k-points, bands at 3 k-points): 1.9 min on 16 vCPUs (AMD EPYC).", "Our DFT code, r²SCAN single point (20 atoms, 30 k-points): 13 s on 4 vCPUs (AMD EPYC).", "Our DFT code, r²SCAN single point (20 atoms, 112 k-points): 9 s on 16 vCPUs (AMD EPYC).", "Our DFT code, r²SCAN single point with band energies, 2 runs (20 atoms, 30 k-points): 9 s (bands at 48 k-points) and 10 s (bands at 83 k-points) on 16 vCPUs (AMD EPYC).", "Our DFT code, r²SCAN single point with band energies, 2 runs (20 atoms): 17 s (30 k-points, bands at 20 k-points) and 18 s (72 k-points, bands at 4 k-points) on 4 vCPUs (AMD EPYC).", "Our DFT code, HSE06 single point with band energies (20 atoms, 16 k-points, bands at 3 k-points): 73 s on 16 vCPUs (AMD EPYC).", "Our DFT code, r²SCAN DFPT Γ-point phonons, permittivity and Born charges with their ground state (20 atoms, 30 k-points, further k-points of its own for the field's response): 62 s on 16 vCPUs (AMD EPYC).", "pydefect, finite-size charge corrections, 26 runs: 2 to 5 s each on 4 vCPUs (AMD EPYC), summing to 65 s.", "Its runs, timed or not, include those on the perfect crystal, and the semilocal search for the defect's structures."]}}